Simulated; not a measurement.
{"formula": "CuAlO2", "space_group": "P6_3/mmc", "property": "point defect", "of": {"defect": "F on O's site"}, "method": {"name": "HSE06 supercell at one k-point, with the atoms held where r²SCAN left them after a search in PBEsol, and corrected for its size", "program": "VASP 6.6.1, with our DFT code for the band gap and the permittivities, and pydefect 0.10.1 for the correction", "known_error": "Twenty donors' levels were 0.13 eV from measured ones on average, but the eight deeper than 0.1 eV were 0.3 off and the worst 1.2."}, "notes": ["Charges from +1 to −1 were calculated, in a supercell of 96 atoms whose images lie 9.9 Å apart. There, at one mean-value k-point, away from Γ, VASP relaxed ten defect structures with PBEsol, and then, with r²SCAN, the best at each charge that the defect held. A relaxation stops, often at its first step in the second functional, once it is predicted to gain under 4 meV more in the first or 8 meV in the second, and that gain is counted. One that runs out of steps may have up to 50 meV left. The size correction (after Kumagai and Oba) uses a static permittivity of 6.7 to 10.2 by axis.", "Only the nearest neighbours are listed, so longer bonds may be left out.", "The remaining notes are on the crystal's structure and ground state.", "r²SCAN puts Cu's and Ag's filled d levels too high, so such a compound's gap is typically 0.8 to 1.5 eV too narrow, and can close."], "caution": "Some of these results are doubtful; see the notes after them.", "values": {"host_band_gap_eV": 3.49, "stable_charges": [1, 0, -1], "transition_levels": [{"charges": "+1/0", "above_valence_band_eV": 2.81, "below_conduction_band_eV": 0.68}, {"charges": "0/-1", "above_valence_band_eV": 3.36, "below_conduction_band_eV": 0.13}]}, "structure": {"cell": {"a": 2.845, "c": 11.295}, "sites": [["Cu", "2c", "1/3", "2/3", 0.25], ["Al", "2a", 0, 0, 0], ["O", "4f", "1/3", "2/3", 0.0853]], "relaxed_in": "r²SCAN", "starting_structure": "a measured one from the Crystallography Open Database"}, "ground_state": {"method": "r²SCAN", "program": "our DFT code", "energy_above_hull_meV_per_atom": 0, "magnetic_order": "none"}, "notes_on_the_results": {"notes": ["VASP then ran HSE06 on four of the defect's structures and on the perfect cell, with the atoms held. Those are the states that were stable in r²SCAN or might become so, and the hybrid hasn't tested any other charge. The valence-band top is the perfect cell's highest level, moved by r²SCAN's step from its k-point to the true top, and the gap of 3.5 eV is HSE06's by our DFT code.", "As the Fermi level rises through the gap, the defect's charge goes from +1 to 0, then −1. (+1/0) lies 2.81 eV above the valence-band top and 0.68 eV below the conduction-band bottom. (0/−1) lies 3.36 eV above the valence-band top and 0.13 eV below the conduction-band bottom.", "Counting from the valence-band top, the study from r²SCAN's energies, in the same gap, has (+1/0) at 2.69 eV; (0/−1) unsettled at 3.38 eV. That study's energy at a charge of 0 isn't plain r²SCAN's, whose self-interaction tends to spread a carrier. The trapped electron's energy is taken from its orbital, as calculated in the same structure without that carrier. Not all of that study's levels are settled.", "At a charge of +1, it has 1 Cu at 1.94 Å and 3 Al at 2.04 Å, where O had 1 Cu at 1.86 Å and 3 Al at 1.90 Å. At a charge of 0, with one unpaired electron and 40% of the atoms' spin on one Cu, it has 3 Al at 1.96 Å and 1 Cu at 2.12 Å, where O had 1 Cu at 1.86 Å and 3 Al at 1.90 Å. At a charge of −1, it has 3 Al at 1.92 Å and 1 Cu at 2.22 Å, where O had 1 Cu at 1.86 Å and 3 Al at 1.90 Å.", "At a charge of −1, HSE06 leaves a force of 0.9 eV/Å, net of any in the perfect cell, on an atom, so that state might gain up to some tenths of an eV by relaxing. With self-interaction taken out, the study in r²SCAN traps an electron 0.81 eV from the conduction-band bottom, at a charge of 0. Methods can differ by half an eV or more on such a carrier, even on one structure.", "HSE06 often makes so wide a gap too narrow, by a few tenths of an eV or, in the widest, by over 2 eV, so levels may lie further from one edge or both than is given, and one just inside the true gap may be missed."]}, "run_times": {"this_property": ["Our DFT code, r²SCAN single point (8 atoms, 128 k-points): 3 s on 4 vCPUs (AMD EPYC 9R45).", "Our DFT code, HSE06 single point with band energies (8 atoms, 128 k-points, bands at 4 k-points): 19 s on 16 vCPUs (Intel Xeon).", "Our DFT code, r²SCAN single point with band energies (8 atoms, 300 k-points, bands at 4 k-points): 5 s on 4 vCPUs (Intel Xeon 6975P-C).", "Our DFT code, r²SCAN DFPT Γ-point phonons, permittivity and Born charges with their ground state (8 atoms, 300 k-points, further k-points of its own for the field's response): 28 s on 4 vCPUs (AMD EPYC 9R45).", "pydefect, finite-size charge corrections, 15 runs: 2 to 4 s each on 4 vCPUs (AMD EPYC), summing to 44 s.", "Its runs, timed or not, include those on the perfect crystal, and the semilocal search for the defect's structures."]}}